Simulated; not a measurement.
{"formula": "Ca3YTi4O12", "space_group": "Pm", "property": "magnetic moments under pressure", "method": {"name": "r²SCAN+U (U = 1.4 eV on Ti), from cells of slightly less and more volume with the shape and atoms relaxed, at 0 K", "program": "dft", "known_error": "In our tests of r²SCAN on three strongly magnetic metals, the net moment's fall with pressure was within 12% of the measured one in two of them, but three times too small in YFe₂, and in 29 crystals whose d ln m/d ln V was 1 or more, another meta-GGA found no magnetic order in half, and typically differed by a factor of two in the rest."}, "notes": ["The remaining notes are on the crystal's structure and ground state.", "r²SCAN+U can choose the wrong magnetic order, or give one to a crystal that really has none."], "caution": "The crystal's structure or ground state is in some doubt; see the notes after the results.", "structure": {"cell": {"a": 5.355, "b": 7.646, "c": 5.491, "beta": 90.19}, "sites": [["Ca", "1a", 0, 0, 0], ["Ca", "1a", 0.4802, 0, 0.4961], ["Ca", "1b", 0.5026, 0.5, 0.594], ["Y", "1b", 0.9799, 0.5, 0.1052], ["Ti", "2c", 0.4889, 0.2482, 0.0439], ["Ti", "2c", 0.9935, 0.2482, 0.5486], ["O", "1a", 0.5705, 0, 0.0679], ["O", "1a", 0.9079, 0, 0.5687], ["O", "1b", 0.0754, 0.5, 0.5177], ["O", "1b", 0.395, 0.5, 0.021], ["O", "2c", 0.1936, 0.2122, 0.249], ["O", "2c", 0.2898, 0.207, 0.7494], ["O", "2c", 0.7024, 0.2994, 0.3321], ["O", "2c", 0.7929, 0.3001, 0.8442]], "relaxed_in": "r²SCAN+U (U = 1.4 eV on Ti)", "starting_structure": "a calculated one from the Materials Project"}, "values": {"log_moment_slope_with_log_volume": 0.54, "hydrostatic_bulk_modulus_GPa": 194}, "ground_state": {"method": "r²SCAN+U", "program": "dft", "energy_above_hull_meV_per_atom": 0, "magnetic_order": "ferromagnetic"}, "notes_on_the_results": {"notes": ["With 2% less and more volume (steps of 0.02 in ln V), and the shape and atoms relaxed, in the same magnetic order, the pressure changes by +4.04 and −3.71 GPa, which is a bulk modulus of 194 GPa. Each 1% of volume changes a by 0.34%, b by 0.33% and c by 0.33%, and the angles too.", "The integral of the spin density's size, which is 0.07 μB per atom, changes by −1.06% when squeezed and by +1.10% when stretched, so d ln m/d ln V is 0.54. The net moment doesn't change.", "The remaining notes are on the crystal's structure and ground state.", "The ground state's Fermi level lies about 0.6 eV above a gap of about 2.9 eV, with 1 electron between them for every 20 atoms.", "The crystal comes out as a metal with its U, which suits insulators: a U favours moments, and an order of charges or orbitals that would open a gap can be missed."]}, "run_times": {"this_property": ["r²SCAN+U relaxation in a fixed cell, 7 runs (20 atoms, 392 k-points, spin-polarised): from 2.3 min (3 steps) to 3.4 min (4 steps) on 16 vCPUs (AMD EPYC), summing to 21 min."]}}